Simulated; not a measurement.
{"formula": "CdSe", "space_group": "F-43m", "property": "point defect", "of": {"defect": "Cd on Se's site"}, "method": {"name": "HSE06 supercell at one k-point, with the atoms held where r²SCAN+rVV10 left them after a search in PBEsol, and corrected for its size", "program": "VASP 6.6.1, with our DFT code for the band gap and the permittivities, and pydefect 0.10.1 for the correction", "known_error": "This sort of defect wasn't checked systematically, but donors' levels deeper than 0.1 eV were 0.3 eV from measured ones on average, and anion vacancies' 0.5 eV."}, "notes": ["Charges from +2 to −4 were calculated, in a supercell of 54 atoms whose images lie 12.9 Å apart. There, at one mean-value k-point, away from Γ, VASP relaxed 22 defect structures with PBEsol, and then, with r²SCAN+rVV10, the best at each charge that the defect held. A relaxation stops, often at its first step in the second functional, once it is predicted to gain under 4 meV more in the first or 8 meV in the second, and that gain is counted. One that runs out of steps may have up to 50 meV left. The size correction (after Kumagai and Oba) uses a static permittivity of 9.9.", "Only the nearest neighbours are listed, so longer bonds may be left out."], "caution": "Some of these results are doubtful; see the notes after them.", "structure": {"cell": {"a": 6.101}, "sites": [["Cd", "4a", 0, 0, 0], ["Se", "4c", 0.25, 0.25, 0.25]], "relaxed_in": "r²SCAN+rVV10", "starting_structure": "a calculated one from the Materials Project"}, "values": {"host_band_gap_eV": 1.52, "stable_charges": null, "transition_levels": [{"charges": "+2/+1", "above_valence_band_eV": null, "below_conduction_band_eV": null}, {"charges": "+1/0", "above_valence_band_eV": null, "below_conduction_band_eV": null}]}, "ground_state": {"method": "r²SCAN+rVV10", "program": "our DFT code", "energy_above_hull_meV_per_atom": 0, "magnetic_order": "none"}, "notes_on_the_results": {"notes": ["VASP then ran HSE06 on two of the defect's structures and on the perfect cell, with the atoms held. Those are the states that were stable in r²SCAN or might become so, and the hybrid hasn't tested any other charge. The valence-band top is the perfect cell's highest level, moved by r²SCAN's step from its k-point to the true top, and the gap of 1.5 eV is HSE06's by our DFT code.", "As the Fermi level rises through the gap, the defect's charge seems to go from +2 to +1, then 0. (+2/+1) isn't settled: at a charge of +1, the search for a trapped electron found only one that has at most a quarter of its orbital on any one atom, and whose depth this method can't give. Such a carrier can still be a small polaron that one atom shares with its neighbours. By r²SCAN or r²SCAN+rVV10, with the self-interaction taken out, most that we examined had over two thirds of their orbital on seven atoms. (+1/0) isn't settled: at a charge of +1, the search for a trapped electron found only one that has at most a quarter of its orbital on any one atom, and whose depth this method can't give. It isn't known whether the defect can turn negative.", "Counting from the valence-band top, the study from r²SCAN+rVV10's energies, in the same gap, has (+2/0) unsettled at 1.26 eV. Not all of that study's levels are settled.", "At a charge of +2, it has 3 Cd at 2.91 to 2.99 Å and 3 Se at 3.41 to 3.48 Å, where Se had 4 Cd at 2.64 Å, and lies 1.1 Å off the site.", "These further numbers aren't settled. By HSE06's own states, at +2 and 0, (+2/0) lies 0.02 eV below the conduction-band bottom.", "The remaining notes are on the crystal's structure and ground state.", "At its size, the gap in r²SCAN+rVV10 is typically 20 to 40% too narrow, by our tests, and can be under half the real one."]}, "run_times": {"this_property": ["Our DFT code, r²SCAN single point, 2 runs (2 atoms): 3 s (6×6×6 k-mesh) and 4 s (9×9×9 k-mesh) on 4 vCPUs (Intel Xeon).", "Our DFT code, r²SCAN single point with band energies, 3 runs (2 atoms): from 3 s (6×6×6 k-mesh, bands at 2 k-points) to 4 s (7×7×7 k-mesh, bands at 4 k-points) on 4 vCPUs, summing to 11 s.", "Our DFT code, HSE06 single point with band energies (2 atoms, 7×7×7 k-mesh, bands at 1 k-point): 12 s on 16 vCPUs (AMD EPYC).", "Our DFT code, r²SCAN DFPT Γ-point phonons, permittivity and Born charges with their ground state (2 atoms, 7×7×7 k-mesh, 10×10×10 k-mesh for the density and further k-points of its own for the field's response): 19 s on 4 vCPUs (AMD EPYC).", "pydefect, finite-size charge corrections, 28 runs: 2 to 3 s each on 4 vCPUs, summing to 63 s.", "Its runs, timed or not, include those on the perfect crystal, and the semilocal search for the defect's structures."]}}